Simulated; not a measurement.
{"formula": "Sc3MgZn2", "space_group": "P4/mmm", "property": "Bader charges", "method": {"name": "r²SCAN, with Bader's analysis of the density", "program": "our DFT code", "known_error": "In our tests on over 100 crystals, our DFT code's and VASP's mean charges of an element differed by 0.01 e in the median, and by about 0.3 e at most, in perchlorates, where our DFT code's match a calculation with all the electrons."}, "notes": ["Sites are numbered by element in the order of the structure's list, and are given only where an element's atoms differ by 0.05 e or more.", "A Bader charge is not an oxidation state: in a salt it's usually smaller, and in an alloy it also counts how the atoms share the space.", "Our own script averages the atoms' charges, and gives any maximum of the density on a bond between two like atoms of a non-metal or metalloid to those atoms.", "Electrons between the atoms, as in an electride, count as an atom's unless the density has a maximum there."], "caution": "The crystal's structure or ground state is in some doubt; see the notes after the results.", "values": {"mean_charges_e": {"Sc": 1.3, "Mg": -0.31, "Zn": -1.79}, "charges_of_unlike_sites_e": {"Sc1": 1.44, "Sc2": 1.23}, "mean_basin_volumes_Å3": {"Sc": 14.0, "Mg": 23.2, "Zn": 27.7}}, "structure": {"cell": {"a": 3.364, "c": 10.645}, "sites": [["Sc", "1a", 0, 0, 0], ["Sc", "2g", 0, 0, 0.3062], ["Mg", "1d", 0.5, 0.5, 0.5], ["Zn", "2h", 0.5, 0.5, 0.1564]], "relaxed_in": "r²SCAN", "starting_structure": "a calculated one from the Alexandria database"}, "ground_state": {"method": "r²SCAN", "program": "our DFT code", "energy_above_hull_meV_per_atom": 6, "magnetic_order": "none"}, "notes_on_the_results": {"notes": ["The remaining notes are on the crystal's structure and ground state.", "No moments are counted, by the atomic spheres and the net moment, but the run that gives the ground state's energy is spin-polarised, which the real crystal may not be. Its spin density's absolute value adds up to 0.06 μB per atom. Other results here may be for a state without spin."]}, "run_times": {"this_property": ["Our DFT code, r²SCAN single point with Bader charges (6 atoms, 726 k-points, spin-polarised): 64 s on 4 vCPUs (AMD EPYC)."]}}